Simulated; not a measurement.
{"material": "amorphous Si₅₆H₄₄ at 1.927 g/cm³", "family": "covalent amorphous films", "design": {"base": "Si", "second": "H", "second_percent": 44, "third": null, "third_percent": 0, "fourth": null, "fourth_percent": 0, "packing": 93}, "nominal_atomic_percent": {"H": 44.0, "Si": 56.0}, "method": "One cell of this glass, which learned potentials quenched from the melt and DFT then relaxed. One cell's values scatter about the glass's. Springs hindered gas molecules from forming while it was hot, and where there is Si they also hinder any O from bonding to C or H. The density is an input. So fast a quench leaves far more dangling bonds than a real film has, and the composition may really crystallise or unmix. VASP then calculated the cells in r²SCAN+rVV10 at one k-point, without spin. A cell counts as relaxed if no force is over 0.15 eV/Å. A learned potential proposes how the ions follow a strain or a field, and directions in which it slides are pinned. That can leave one cell's modulus a fifth too high. The moduli are Voigt's averages, an upper bound. Neighbours are counted within 0.4 Å of the sum of their covalent radii but not across four-membered rings, and their means are over the atoms other than hydrogen. The mean bond length averages each kind of bond's median, and leaves out bonds to hydrogen. The formation energy is from the elements' crystals and molecules, whose runs had their own cutoff and k-meshes, with no correction. The electrons' responses are plain r²SCAN's. The spectrum is of independent electrons on a finer mesh, with the empty bands raised by HSE06's shift. The index is at 633 nm, from ε∞ in a finite field, with that spectrum's dispersion. A defect's absorption can pull a cell's index below √ε∞.", "check_against_measurements": {"summary": "Against measurements on deposited films, at their measured densities, this method's mean error, and its root-mean-square error in a change, were: Young's modulus 15% high and 31% (9 cases, and 4 with no value); index 31% high and 76% (10 cases, and 7 with no value); dielectric constant κ 4% low and 23% (13 cases, and 1 with no value). Over amorphous materials of all sorts, they were 1% high and 2% for 50 bond lengths, and 1% high and 13% for 53 coordination numbers. The index did no better than predicting no change. No formation energy or thermal conductivity was compared.", "properties": {"Young's modulus": {"bar": "missed, with an error in a change of 31%, against a bar of 22% and 143% for predicting no change", "least_change_taken_as_resolved": "37%"}, "dielectric constant κ": {"bar": "missed, with an error in a change of 23%, against a bar of 15% and 40% for predicting no change", "least_change_taken_as_resolved": "27%"}, "mean bond length": {"bar": "missed, with an error in a change of 2.7% among films, against a bar of 2% and 22% for predicting no change", "least_change_taken_as_resolved": "4%"}, "mean coordination number": {"bar": "missed, with an error in a change of 13% (15% among films), against a bar of 10% and 69% for predicting no change", "least_change_taken_as_resolved": "17%"}}, "failed": {"refractive index": "an error in a change of 76%, against a bar of 3.5% and 18% for predicting no change"}}, "atoms_in_the_cell": {"H": 64, "Si": 81}, "density_g_per_cm3": 1.927, "youngs_modulus_gpa": 63.106, "mean_coordination": 3.975, "mean_bond_length_angstrom": 2.324, "formation_energy_ev_per_atom": 0.176, "pressure_gpa": 2.875, "static_dielectric_constant": 12.548, "refractive_index": 2.988, "bulk_modulus_gpa": 44.59, "shear_modulus_gpa": 24.96, "electronic_dielectric_constant": 8.928, "hse06_gap_between_levels_at_gamma_ev": 0.712, "failures": [], "structure_from_the_learned_potential": {"cubic_cell_side_angstrom": 12.633, "positions_angstrom": {"H": [[5.423, 2.677, 12.2], [8.844, 5.829, 2.818], [6.836, 0.807, 3.681], [1.833, 0.001, 4.796], [3.501, 11.103, 5.573], [6.353, 12.601, 0.816], [6.027, 9.299, 8.93], [0.387, 4.035, 6.826], [11.742, 3.913, 11.982], [3.651, 9.248, 0.055], [11.779, 4.642, 9.048], [6.258, 3.325, 10.068], [12.003, 1.823, 12.512], [5.162, 4.837, 0.253], [2.266, 0.639, 11.232], [4.583, 8.224, 10.266], [2.465, 1.419, 6.186], [12.589, 6.643, 9.261], [10.372, 2.84, 9.81], [5.689, 11.956, 5.047], [7.474, 4.212, 12.238], [0.062, 2.741, 10.175], [1.277, 11.372, 7.526], [2.348, 3.498, 5.584], [5.226, 10.596, 7.144], [1.557, 2.587, 0.345], [7.721, 7.722, 9.969], [10.05, 11.254, 4.742], [1.268, 3.274, 2.648], [10.666, 5.846, 0.152], [9.812, 5.61, 9.277], [3.222, 10.171, 8.469], [4.778, 2.152, 1.956], [12.421, 9.263, 8.88], [0.851, 1.6, 7.526], [3.615, 4.507, 2.377], [1.842, 5.787, 1.148], [2.392, 9.441, 6.926], [12.195, 6.177, 7.297], [2.719, 4.116, 11.673], [6.841, 6.946, 8.04], [9.805, 7.47, 10.648], [9.507, 7.402, 12.36], [12.616, 4.604, 1.42], [3.534, 1.655, 3.954], [0.558, 1.11, 1.96], [2.079, 2.769, 9.857], [10.869, 5.49, 2.743], [5.222, 3.181, 4.104], [10.811, 9.391, 10.57], [7.753, 3.737, 4.06], [12.322, 2.743, 4.299], [11.073, 2.205, 2.138], [3.817, 11.844, 12.295], [2.92, 3.239, 7.744], [6.917, 2.603, 1.252], [6.851, 4.758, 2.511], [0.768, 5.991, 11.39], [7.536, 7.213, 12.527], [2.092, 0.854, 8.873], [5.637, 4.551, 8.029], [1.603, 11.882, 0.479], [11.675, 11.782, 2.056], [3.847, 11.953, 7.62]], "Si": [[1.311, 7.993, 4.42], [3.149, 3.659, 10.319], [12.153, 5.11, 6.269], [1.329, 8.992, 10.823], [0.07, 10.985, 2.966], [8.638, 3.754, 11.428], [12.018, 1.797, 7.387], [2.739, 10.528, 9.817], [11.241, 11.401, 0.447], [8.909, 12.128, 8.131], [11.19, 12.405, 8.134], [6.276, 7.777, 0.458], [5.277, 2.737, 5.52], [3.26, 7.582, 3.242], [10.035, 8.092, 0.911], [4.772, 6.745, 10.325], [11.091, 0.8, 11.964], [6.66, 7.943, 2.72], [4.499, 10.996, 4.483], [4.487, 11.196, 11.134], [8.281, 10.178, 6.94], [9.229, 3.583, 4.098], [1.729, 12.616, 10.009], [6.268, 5.77, 3.425], [0.388, 12.288, 4.833], [12.324, 7.86, 1.258], [12.255, 5.757, 2.281], [6.1, 9.447, 7.452], [3.174, 6.467, 6.957], [8.171, 0.466, 3.075], [2.834, 6.887, 1.08], [9.258, 8.673, 10.002], [0.65, 5.785, 4.374], [10.499, 4.388, 0.003], [8.89, 7.319, 2.733], [8.185, 1.826, 1.23], [9.964, 3.182, 1.918], [9.915, 4.681, 6.029], [12.089, 8.81, 3.353], [3.043, 5.741, 9.19], [3.64, 1.374, 2.502], [8.357, 1.219, 6.747], [2.605, 4.925, 5.249], [11.775, 1.593, 5.077], [1.127, 6.757, 10.162], [6.216, 0.707, 6.074], [6.933, 6.475, 9.441], [5.022, 8.773, 4.163], [4.706, 6.216, 12.566], [9.289, 10.293, 0.816], [8.201, 10.37, 11.347], [5.183, 7.667, 6.228], [12.089, 12.276, 10.216], [5.194, 2.528, 10.74], [1.602, 8.207, 6.67], [6.881, 6.199, 5.642], [8.571, 4.797, 9.409], [12.018, 10.181, 11.21], [10.067, 8.215, 4.456], [8.512, 3.474, 7.479], [1.921, 10.874, 1.54], [5.602, 0.325, 10.035], [8.86, 1.429, 11.672], [3.937, 11.714, 2.393], [6.079, 9.871, 12.138], [12.606, 11.142, 6.831], [3.51, 2.175, 6.9], [2.157, 8.91, 0.31], [6.452, 4.252, 6.803], [5.998, 11.253, 1.374], [9.511, 1.375, 4.741], [7.944, 10.865, 2.656], [1.599, 2.146, 1.756], [4.009, 5.374, 3.53], [8.958, 10.23, 4.692], [7.914, 12.447, 10.237], [9.129, 6.856, 6.129], [11.674, 3.18, 9.196], [4.769, 0.452, 7.868], [12.113, 8.962, 7.445], [9.748, 8.51, 7.691]]}}, "structure_relaxed_by_dft": {"cubic_cell_side_angstrom": 12.633, "positions_angstrom": {"H": [[5.357, 2.627, 12.246], [8.82, 5.867, 2.901], [6.783, 0.924, 3.631], [1.84, 0.116, 4.79], [3.129, 10.86, 5.373], [6.349, 12.592, 0.765], [5.973, 9.352, 8.912], [0.426, 4.224, 7.015], [11.785, 3.962, 12.011], [3.807, 9.25, 12.583], [11.804, 4.628, 9.121], [6.254, 3.344, 10.141], [12.039, 1.857, 12.504], [5.236, 4.816, 0.217], [2.31, 0.633, 11.218], [4.565, 8.217, 10.273], [2.524, 1.4, 6.252], [12.611, 6.637, 9.251], [10.357, 2.8, 9.779], [5.438, 11.696, 5.009], [7.502, 4.224, 12.227], [0.057, 2.662, 10.176], [1.302, 11.405, 7.495], [2.205, 3.438, 5.67], [5.156, 10.622, 7.079], [1.609, 2.498, 0.288], [7.696, 7.788, 10.054], [10.021, 11.333, 4.767], [1.264, 3.324, 2.547], [10.614, 5.884, 0.14], [9.847, 5.72, 9.309], [3.231, 10.176, 8.398], [4.832, 2.114, 1.962], [12.395, 9.321, 8.877], [0.866, 1.586, 7.478], [3.606, 4.378, 2.33], [1.784, 5.751, 0.983], [2.359, 9.405, 6.97], [12.076, 6.349, 7.3], [2.763, 4.174, 11.681], [6.91, 7.076, 8.038], [9.855, 7.485, 10.669], [9.45, 7.471, 12.392], [12.557, 4.61, 1.516], [3.56, 1.665, 3.984], [0.602, 1.098, 1.981], [2.05, 2.772, 9.893], [10.814, 5.567, 2.848], [5.347, 3.131, 4.168], [10.868, 9.402, 10.762], [7.767, 3.748, 4.132], [12.303, 2.781, 4.268], [11.06, 2.198, 2.13], [3.813, 11.802, 12.266], [2.981, 3.232, 7.783], [6.917, 2.642, 1.205], [6.893, 4.733, 2.518], [0.817, 5.989, 11.398], [7.536, 7.161, 12.528], [2.09, 0.845, 8.84], [5.684, 4.587, 8.071], [1.462, 11.818, 0.392], [11.774, 11.742, 2.011], [3.908, 11.965, 7.636]], "Si": [[1.3, 7.969, 4.407], [3.143, 3.661, 10.325], [12.151, 5.204, 6.353], [1.383, 8.98, 10.804], [0.175, 10.925, 2.988], [8.676, 3.775, 11.421], [12.034, 1.822, 7.358], [2.771, 10.519, 9.758], [11.224, 11.43, 0.482], [8.926, 12.16, 8.146], [11.218, 12.424, 8.115], [6.273, 7.749, 0.439], [5.384, 2.636, 5.573], [3.208, 7.375, 3.233], [10.019, 8.092, 0.967], [4.782, 6.738, 10.309], [11.143, 0.818, 11.957], [6.598, 7.899, 2.71], [4.274, 10.859, 4.422], [4.515, 11.187, 11.097], [8.231, 10.231, 6.951], [9.241, 3.588, 4.107], [1.764, 12.612, 9.994], [6.236, 5.715, 3.417], [0.407, 12.342, 4.803], [12.313, 7.843, 1.224], [12.198, 5.785, 2.349], [6.029, 9.479, 7.424], [3.142, 6.42, 6.908], [8.128, 0.526, 3.087], [2.793, 6.837, 1.031], [9.22, 8.648, 10.015], [0.633, 5.753, 4.412], [10.519, 4.418, 0.009], [8.844, 7.359, 2.784], [8.182, 1.856, 1.229], [9.964, 3.201, 1.918], [9.944, 4.705, 6.019], [12.08, 8.787, 3.332], [3.064, 5.715, 9.157], [3.667, 1.383, 2.526], [8.352, 1.292, 6.814], [2.579, 4.809, 5.235], [11.749, 1.629, 5.045], [1.158, 6.739, 10.152], [6.329, 0.564, 6.055], [6.961, 6.516, 9.411], [4.904, 8.679, 4.09], [4.708, 6.177, 12.557], [9.284, 10.305, 0.876], [8.229, 10.384, 11.381], [5.145, 7.655, 6.198], [12.115, 12.259, 10.209], [5.178, 2.517, 10.771], [1.57, 8.183, 6.662], [6.867, 6.194, 5.628], [8.627, 4.864, 9.412], [12.09, 10.188, 11.276], [10.057, 8.302, 4.471], [8.562, 3.543, 7.502], [1.94, 10.852, 1.446], [5.628, 0.329, 10.037], [8.897, 1.443, 11.682], [3.9, 11.715, 2.341], [6.091, 9.85, 12.128], [0.0, 11.17, 6.793], [3.591, 2.163, 6.952], [2.338, 8.906, 0.244], [6.472, 4.259, 6.823], [5.973, 11.255, 1.357], [9.48, 1.379, 4.78], [7.899, 10.915, 2.677], [1.63, 2.145, 1.73], [3.996, 5.197, 3.519], [8.922, 10.304, 4.714], [7.941, 12.455, 10.266], [9.128, 6.874, 6.1], [11.68, 3.157, 9.204], [4.871, 0.451, 7.854], [12.103, 8.999, 7.437], [9.722, 8.54, 7.674]]}}, "run_times": ["melt and quenches on learned NEPs in LAMMPS, and an anneal on PET-MAD-S 1.6, 6 runs (145 to 146 atoms): 6,234 to 6,518 s each on 4 vCPUs (AMD EPYC).", "r²SCAN+rVV10 relaxation in VASP, 6 runs (145 to 146 atoms): 265 to 3,183 s each on 16 vCPUs (AMD EPYC).", "r²SCAN response to a field in VASP, 3 runs (145 to 146 atoms): 569 to 1,589 s each on 16 vCPUs (AMD EPYC, Intel Xeon).", "r²SCAN+rVV10 force constants in VASP, 3 runs (145 to 146 atoms): 480 to 874 s each on 16 vCPUs (Intel Xeon).", "r²SCAN+rVV10 elastic constants in VASP, 6 runs (145 to 146 atoms): 553 to 945 s each on 16 vCPUs (AMD EPYC, Intel Xeon).", "HSE06 levels in VASP, 4 runs (145 to 146 atoms): 63 to 154 s each on 16 vCPUs (AMD EPYC, Intel Xeon).", "r²SCAN optical spectrum in VASP, 4 runs (145 to 146 atoms): 326 to 410 s each on 16 vCPUs (AMD EPYC).", "r²SCAN response to a field in VASP, with no result: 80 s on 16 vCPUs (AMD EPYC)."]}